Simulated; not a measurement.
{"formula": "Mg5TiIn2", "space_group": "Amm2", "property": "plasma frequency and Fermi velocity", "method": {"name": "r²SCAN", "program": "The DFT code and BoltzTraP2 26.3.1", "known_error": "In our tests on 28 metals, its plasma frequencies missed the measured ones by 13% in the median and were mostly too high, most of all in the magnets Fe and FeSn, at 1.7 and 2.6 times the measured."}, "notes": ["BoltzTraP2 interpolated the bands from 1292 irreducible k-points. The sums over the Fermi surface are at 300 K, without spin–orbit coupling, averaged over magnetic domains. The plasma frequency is Drude's, unscreened. All electrons are taken to have one mean free path λ, which isn't calculated. Correlations that make electrons heavier are left out.", "These are the figures of the magnetic order that is given, and can change much with that order.", "The remaining notes are on the crystal's structure and ground state.", "r²SCAN can give a metal moments that are too large, or that the real one lacks, and can choose the wrong order."], "caution": "The crystal's structure or ground state is in some doubt; see the notes after the results.", "structure": {"cell": {"a": 4.945, "b": 6.212, "c": 11.045}, "sites": [["Mg", "2a", 0, 0, 0], ["Mg", "4d", 0, 0.2451, 0.2525], ["Mg", "4e", 0.5, 0.2481, 0.0903], ["Ti", "2b", 0.5, 0, 0.3416], ["In", "2a", 0, 0, 0.4992], ["In", "2b", 0.5, 0, 0.8374]], "relaxed_in": "r²SCAN", "starting_structure": "a calculated one from the Open Quantum Materials Database"}, "values": {"plasma_frequency_eV": 2.88, "rms_fermi_velocity_1e5_m_per_s": 4.33, "resistivity_times_mean_free_path_1e-16_ohm_m2": 27.8, "lowest_plasma_frequency_eV": 2.71, "highest_plasma_frequency_eV": 3.05, "resistivity_times_mean_free_path_along_best_axis_1e-16_ohm_m2": 24.7, "resistivity_times_mean_free_path_along_worst_axis_1e-16_ohm_m2": 30.6}, "ground_state": {"method": "r²SCAN", "program": "dft", "energy_above_hull_meV_per_atom": 38, "magnetic_order": "antiferromagnetic"}, "notes_on_the_results": {"notes": ["The plasma frequency is 3.05 eV along c, 2.86 along a and 2.71 along b, with a root mean square of 2.88. On their own k-mesh, these sums have 0.36 states per eV and atom at the Fermi level.", "The resistivity times λ is 24.7 × 10⁻¹⁶ Ω m² along c, 28.9 along a and 30.6 along b, with a harmonic mean of 27.8.", "The remaining notes are on the crystal's structure and ground state.", "In its magnetic order, a distortion strains the crystal by up to 0.8% and shifts atoms by up to 0.03 Å, which is averaged out in the structure that is given."]}, "run_times": {"this_property": ["r²SCAN single point with band energies, 8 runs (16 atoms, 288 k-points, spin-polarised): from 49 s (bands at 182 k-points) to 4.6 min (bands at 646 k-points) on 16 vCPUs, summing to 20 min.", "BoltzTraP2, band interpolation and Boltzmann transport, 4 runs (16 atoms, 18 bands): from 4 s (78 irreducible k-points) to 16 s (1,292 irreducible k-points) on 4 vCPUs (AMD EPYC), summing to 34 s.", "Together these used 5.4 vCPU-hours."]}}